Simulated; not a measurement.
{"formula": "Ca3As2", "space_group": "P-3m1", "property": "dielectric response", "method": {"name": "r²SCAN perturbation theory for the field, and r²SCAN+rVV10 finite displacements for the vibrations, at 0 K", "program": "dft", "known_error": "In our tests against measurements, in r²SCAN, electronic permittivities of main-group and closed-shell compounds were typically 4% too high (65 crystals), and static ones under 20 were 4% off (85, mostly measured at room temperature)."}, "notes": ["In our tests on crystals that have gaps under 1.5 eV and no Pb or Bi, the electronic permittivity was up to 40% off.", "The indices and the reflectance, at normal incidence, hold well below the gap and above the vibrations, and the polarisability is by Clausius and Mossotti's relation. A single permittivity is a mean over directions, and the single index and the reflectance follow from the mean electronic permittivity. The principal indices are listed lowest first, and the birefringence is their spread.", "Tensors have x along a and y in the plane of a and b, and a Born tensor is that of the atom at its site's listed position, with a row for each direction of the field. An element's sites are numbered in the structure's order.", "The listed frequencies are harmonic, at Γ and transverse, with each degenerate set given once. Stability away from Γ wasn't calculated.", "The remaining notes are on the crystal's structure and ground state.", "The gap in r²SCAN+rVV10 is typically 20 to 30% too narrow, by our tests."], "caution": "The crystal's structure or ground state is in some doubt; see the notes after the results.", "values": {"static_permittivity": 14.6, "electronic_permittivity": 7.0, "ionic_permittivity": 7.55, "refractive_index": 2.65, "principal_refractive_indices": [2.614, 2.614, 2.708], "birefringence": 0.093, "reflectance_below_the_gap": 0.204, "electronic_polarisability_Å3_per_formula_unit": 22.2, "static_permittivity_tensor": [[13.0, 0, 0], [0, 13.0, 0], [0, 0, 17.7]], "electronic_permittivity_tensor": [[6.83, 0, 0], [0, 6.83, 0], [0, 0, 7.33]], "born_charges_e": [{"site": "Ca1", "mean": 2.18, "tensor": [[2.49, 0, 0], [0, 2.49, 0], [0, 0, 1.56]]}, {"site": "Ca2", "mean": 1.91, "tensor": [[1.77, 0, 0], [0, 1.77, 0], [0, 0, 2.19]]}, {"site": "As", "mean": -3.0, "tensor": [[-3.02, 0, 0], [0, -3.02, 0], [0, 0, -2.97]]}], "infrared_active_frequencies_cm-1": [134, 144, 204, 222], "permittivity_that_each_adds": [3.46, 2.48, 0.0, 1.61], "other_optical_frequencies_cm-1": [104, 140, 176, 231], "highest_polar_longitudinal_frequency_cm-1": 267}, "structure": {"cell": {"a": 4.787, "c": 7.043}, "sites": [["Ca", "1a", 0, 0, 0], ["Ca", "2d", "1/3", "2/3", 0.3379], ["As", "2d", "1/3", "2/3", 0.7732]], "relaxed_in": "r²SCAN+rVV10", "starting_structure": "a calculated one from the Alexandria database"}, "ground_state": {"method": "r²SCAN+rVV10", "program": "dft", "energy_above_hull_meV_per_atom": 22, "magnetic_order": "none"}, "notes_on_the_results": {"notes": ["Of the 7.55 that the ions add to the mean permittivity, 3.46 comes from the vibration at 134 cm⁻¹ (kinetic energy 56% Ca and 44% As), 2.48 from that at 144 cm⁻¹ (88% Ca and 12% As) and 1.61 from that at 222 cm⁻¹ (68% Ca and 32% As). The polar vibrations' mean frequency, weighted by what each adds and taken over inverse squares, is 148 cm⁻¹.", "The lowest optical vibration's kinetic energy is 75% As and 25% Ca, and the highest one's 75% Ca and 25% As.", "The structure's symmetry forbids piezoelectricity.", "The remaining notes are on the crystal's structure and ground state.", "The crystal lies 22 meV per atom above another structure of this formula, one from our own calculations in space group Pnma."]}, "run_times": {"this_property": ["r²SCAN+rVV10 finite-difference Γ-point phonons with their ground state (5 atoms, 144 k-points): 17 s on 16 vCPUs (AMD EPYC).", "r²SCAN DFPT permittivity and Born charges with their ground state (5 atoms, 144 k-points, further k-points of its own for the field's response): 28 s on 4 vCPUs (AMD EPYC).", "Together these used 6.4 vCPU-minutes."]}}